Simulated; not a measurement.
{"formula": "Pd2AgAl", "space_group": "P4/mmm", "property": "electric field gradients and quadrupole couplings", "method": {"name": "r²SCAN", "program": "our DFT code", "known_error": "In our tests on 74 crystals, 83 quadrupole couplings of various elements lay typically 10% from the measured ones, and within 25% four times in five, though small ones can be far off."}, "notes": ["The gradients are for atoms at rest. Vzz is the tensor's principal value of largest size. A coupling is the size of eQVzz/h, for the isotope's tabulated quadrupole moment Q (Stone, IAEA, INDC(NDS)-0833, 2021).", "The gradient at Pd is what is left of large parts that cancel. In our repeats of gradients over 0.3 × 10²¹ V/m² that passed our other checks, our DFT code's and VASP's sizes differed by over a quarter at 3 of 36 sites of Pd and 12 of 55 of Pt."], "caution": "Some of these results are doubtful; see the notes after them.", "values": {"sites": {"Pd": {"Vzz_1e21_V_per_m2": 2.38, "asymmetry": 0.0, "isotope": "105Pd", "quadrupole_coupling_size_MHz": 38.0, "highest_NQR_line_MHz": 11.4}, "Ag": {"Vzz_1e21_V_per_m2": -1.64, "asymmetry": 0.0}, "Al": {"Vzz_1e21_V_per_m2": -0.7, "asymmetry": 0.0, "Vzz_axis": "along c", "isotope": "27Al", "quadrupole_coupling_size_MHz": 2.5, "highest_NQR_line_MHz": 0.749}}}, "structure": {"cell": {"a": 2.922, "c": 7.051}, "sites": [["Pd", "2g", 0, 0, 0.2832], ["Ag", "1c", 0.5, 0.5, 0], ["Al", "1d", 0.5, 0.5, 0.5]], "relaxed_in": "r²SCAN", "starting_structure": "a calculated one, made by putting other elements into a structure from the Materials Project or the Crystallography Open Database and relaxing it with the learned potential PET-OMat"}, "ground_state": {"method": "r²SCAN", "program": "our DFT code", "energy_above_hull_meV_per_atom": 2, "magnetic_order": "none"}, "notes_on_the_results": {"notes": ["By Löwdin's projections, Al's p orbital along the axis of Vzz holds 0.86 electrons, and the two across it 0.71 each on average. These counts move charge from anions to cations, so they compare only between sites with like neighbours, and to about 0.03 electron. In our tests an imbalance of under 0.2 electron followed the gradient poorly.", "At Pd and Ag, a coarser mesh of k-points may change the gradient by up to a quarter, or by 0.04 × 10²¹ V/m² where it is small."]}, "run_times": {"this_property": ["Our DFT code, r²SCAN single point with electric field gradients (4 atoms, 15,884 k-points): 17 s on 16 vCPUs (AMD EPYC).", "Our DFT code, r²SCAN single point with electric field gradients (4 atoms, 6,272 k-points): 21 s on 4 vCPUs (AMD EPYC).", "Our DFT code, r²SCAN single point (4 atoms, 3,468 k-points): 10 s on 4 vCPUs (AMD EPYC).", "Together these used 6.6 vCPU-minutes."]}}